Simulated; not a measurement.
{"material": "amorphous Ge₂₇Ag₁₈Te₃₀Se₂₅", "nominal_atomic_percent": {"Ag": 18.0, "Ge": 27.0, "Se": 25.0, "Te": 30.0}, "how_its_cells_were_made": "The learned potential PET-MAD-S 1.6 cooled 6 melts of about 100 atoms (starting temperature 1000 K) at 7.7 to 7.9 K/ps, under 1 GPa and with its pressure corrected to DFT's, to 45% of their starting temperature, and then to 300 K in a few ps. VASP, in r²SCAN+rVV10 without spin, then relaxed each glass's atoms and volume at 0 K. The melts were cooled under a load, which was chosen to bring six trial glasses near their measured densities. So fast a quench leaves more disorder than a real glass has, and the composition may really crystallise or unmix.", "cell": "Number 5 of 6. One cell's values scatter about the glass's.", "atoms_in_the_cell": {"Ag": 18, "Ge": 27, "Se": 25, "Te": 30}, "structure": {"method": "A learned potential's quench, last relaxed in r²SCAN+rVV10 by our DFT code.", "cubic_cell_side_angstrom": 14.04, "positions_angstrom": {"Ag": [[5.75, 4.43, 4.98], [10.13, 1.77, 11.13], [6.06, 6.47, 11.62], [10.47, 5.14, 3.22], [9.67, 13.1, 11.73], [7.93, 3.85, 2.79], [10.36, 8.24, 6.5], [7.75, 8.85, 12.38], [6.85, 11.34, 10.88], [12.83, 6.56, 3.71], [6.74, 12.85, 5.5], [6.52, 10.28, 0.59], [11.77, 9.3, 4.08], [12.55, 4.72, 12.14], [8.02, 10.31, 3.11], [12.88, 2.13, 10.79], [8.75, 1.56, 8.53], [7.85, 9.35, 9.14]], "Ge": [[1.04, 10.45, 10.52], [5.1, 2.54, 8.22], [6.47, 0.44, 2.12], [13.76, 4.62, 6.49], [1.28, 6.94, 13.06], [6.94, 5.35, 8.75], [2.03, 2.9, 12.38], [11.85, 1.4, 7.54], [2.94, 9.11, 6.74], [10.96, 10.11, 10.25], [10.99, 9.91, 0.81], [12.42, 11.98, 7.27], [0.08, 7.89, 10.88], [3.34, 1.18, 0.59], [4.63, 9.52, 13.01], [6.36, 6.97, 2.49], [10.47, 12.32, 5.82], [3.86, 1.29, 4.5], [13.39, 13.04, 3.57], [13.62, 10.41, 0.43], [2.86, 6.51, 4.3], [5.25, 0.1, 8.75], [11.95, 2.94, 0.47], [10.13, 5.99, 0.81], [9.67, 0.1, 1.23], [0.69, 5.23, 8.8], [3.8, 12.58, 7.59]], "Se": [[9.9, 8.61, 2.48], [1.02, 4.89, 4.38], [7.58, 7.3, 7.62], [10.2, 4.15, 13.16], [11.25, 12.01, 3.53], [4.83, 10.45, 7.63], [4.63, 13.29, 1.15], [8.03, 12.99, 3.03], [0.7, 12.09, 1.89], [5.5, 9.01, 10.76], [4.29, 2.89, 13.22], [2.54, 2.11, 2.67], [8.11, 4.93, 10.73], [6.17, 1.75, 4.12], [1.37, 0.78, 13.36], [0.74, 4.55, 13.57], [7.12, 3.43, 7.18], [12.26, 13.62, 9.02], [6.9, 13.74, 12.09], [9.29, 11.58, 9.49], [12.72, 6.0, 9.87], [10.95, 3.11, 8.88], [7.34, 13.49, 8.01], [10.05, 0.65, 6.06], [13.9, 2.17, 6.59]], "Te": [[2.18, 7.33, 9.32], [11.84, 0.66, 12.98], [14.01, 8.57, 5.34], [8.01, 6.13, 4.34], [3.86, 6.97, 13.52], [7.43, 2.11, 10.99], [10.59, 2.15, 2.85], [4.48, 4.67, 9.6], [4.38, 5.2, 2.59], [13.32, 1.55, 2.96], [2.17, 9.01, 3.71], [12.45, 9.5, 8.15], [5.45, 9.33, 2.96], [1.36, 2.7, 9.82], [7.53, 6.55, 0.15], [13.9, 7.62, 1.31], [2.16, 10.7, 12.97], [7.77, 2.13, 0.65], [9.9, 7.82, 10.88], [3.92, 12.73, 4.94], [11.67, 7.66, 13.29], [11.31, 5.53, 5.9], [4.44, 6.92, 6.26], [3.29, 2.99, 6.36], [8.98, 11.11, 13.63], [4.38, 13.27, 11.07], [1.82, 12.97, 9.29], [12.76, 11.4, 11.68], [0.47, 12.6, 5.9], [8.64, 10.48, 5.92]]}}, "density": {"method": "The volume that VASP's r²SCAN+rVV10 gave after the learned potential's quench.", "known_error": "It was about 4% under the measured density in 32 chalcogenide glasses and films.", "g_per_cm3": 5.82}, "thermal_conductivity": {"method": "Calculated by the harmonic theory of Allen and Feldman, in r²SCAN+rVV10 without spin, by our plane-wave PAW DFT code. That relaxed the cell's atoms again at its volume, to 0.003 eV/Å, and found its force constants by perturbation theory, at 420 eV and Γ. They were interpolated to 4×4×4 wavevectors. The long-ranged forces of the Born charges are left out in this cell, where the filled and empty levels at that k-point, which may be a defect's, lie within 0.5 eV, and the levels there are smeared by 0.05 eV. A mode's diffusivity sums its couplings to the others by the heat flux, and we gave that sum's delta function a Gaussian's standard deviation of 0.33 meV, which is four spacings of the lower half of the modes. The modes have Bose–Einstein statistics, and the structure is frozen at every temperature. Anharmonicity, the long free paths of sound waves, any electrons' heat and a film's interfaces are left out.", "known_error": "It usually reads low, and it failed its check on changes. For about 35 chalcogenide glasses and films at room temperature, it gave a median of about 0.75 of the measured value, and 0.6 to 1.15 for eight in ten. Most bulk selenides read about 0.7, as did Ge₂Sb₂Te₅, the best-measured film, while one laboratory's films and two Te-rich glasses mostly read high. It followed the changes among bulk Ge–Ga–Se glasses, but among like tellurides it did worse than assuming none. Other temperatures are unchecked, and many such glasses soften or crystallise below 600 K.", "at_300_k_w_per_m_k": 0.18, "along_x_y_and_z_at_300_k_w_per_m_k": [0.182, 0.181, 0.175], "by_temperature_w_per_m_k": {"100 K": 0.166, "150 K": 0.174, "200 K": 0.177, "250 K": 0.179, "300 K": 0.18, "400 K": 0.18, "500 K": 0.181, "600 K": 0.181}}, "run_times": ["r²SCAN+rVV10 relaxation, perturbation theory and Allen–Feldman sums in our DFT code (100 atoms): 3,469 s on 16 vCPUs (AMD EPYC)."]}